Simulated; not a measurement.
{"formula": "Ag5IO6", "space_group": "R-3c", "property": "relaxed structure and formation energy", "method": {"name": "r²SCAN", "program": "our DFT code", "known_error": "On oxides and halides in our tests, it missed measured formation enthalpies by 0.07 eV per atom and volumes by 1% on average. Its competing phases and elements may have used any of our builds. Put on one zero, their energies agreed within 0.13 meV per atom in nine of ten, but about one magnetic run in fifty ended in another state."}, "notes": ["The values with spin–orbit coupling rest on a further run, with no atom moved. All the others leave it out. In our tests on six compounds, our DFT code and VASP differed by 0.01 eV per atom on average in the coupling's effect on the formation energy.", "The hull is built from a list of measured and predicted phases of these elements, in the same method. Most of those were relaxed by a learned potential and then loosely by DFT, which in a few left the potential's cell as it was.", "In our tests the cohesive energies of 22 transition metals missed by 0.4 eV per atom on average, and a compound carries its elements' errors in proportion.", "A label such as Ag1 counts that element's sites, in the structure's order.", "The formation energy is relative to fcc Ag, solid I₂ and O₂ molecules.", "Our list of phases has no other structure of this formula, so none was compared."], "caution": "Some of these results are doubtful; see the notes after them.", "values": {"formation_energy_eV_per_atom": -0.265, "energy_above_hull_meV_per_atom": 0, "cohesive_energy_eV_per_atom": 2.99, "band_gap_eV": 0.31, "gap_is_direct": false, "least_direct_gap_eV": 0.37, "density_g_per_cm3": 7.74, "volume_Å3_per_atom": 13.63, "magnetic_order": "none", "formation_energy_with_spin_orbit_eV_per_atom": -0.255, "band_gap_with_spin_orbit_eV": 0.31, "least_direct_gap_with_spin_orbit_eV": 0.36, "dimensions_of_bonding": 3, "is_polar": false, "nearest_neighbours_Å": {"I–O": 1.91, "Ag–O": 2.2}, "neighbours": {"Ag1": "6 O (3 at 2.47 and 3 at 2.62 Å) and 3 Ag at 2.98 Å", "Ag2": "6 O (2 at 2.20, 2 at 2.78 and 2 at 2.80 Å, the nearest two 162° apart) and 4 Ag (2 at 2.98 and 2 at 3.03 Å)", "I": "6 O at 1.91 Å [IO₆ octahedron]", "O": "1 I at 1.91 Å and 5 Ag (1 at 2.20 and 4 at 2.47 to 2.80 Å)"}, "lowest_mixture_of_other_formulas": [{"formula": "AgIO3", "space_group": "Pbca", "share_of_atoms": 0.417, "formation_energy_eV_per_atom": -0.319, "structure_is_from": "the Materials Project"}, {"formula": "AgO", "space_group": "P2_1/c", "share_of_atoms": 0.333, "formation_energy_eV_per_atom": -0.156, "structure_is_from": "the Materials Project"}, {"formula": "Ag2O", "space_group": "Pn-3m", "share_of_atoms": 0.25, "formation_energy_eV_per_atom": -0.148, "structure_is_from": "the Materials Project"}], "energy_above_that_mixture_meV_per_atom": -43}, "measured": ["Measured at an unlisted temperature: a = 5.937 Å and c = 32.147 Å (Kovalevskiy and Jansen, Zeitschrift für anorganische und allgemeine Chemie, 2006; COD 1509923). The relaxed volume is the same. In the measured cell, the relaxed fractional coordinates put every atom within 0.23 Å of its measured place.", "Measured: band gap 1.4 eV (optical).", "Measured: volume 13.63 Å³/atom (diffraction)."], "structure": {"cell": {"a": 5.9, "c": 32.557}, "sites": [["Ag", "12c", 0, 0, 0.1486], ["Ag", "18e", 0.2962, 0, 0.25], ["I", "6b", 0, 0, 0], ["O", "36f", 0.051, 0.2873, 0.4666]], "relaxed_in": "r²SCAN", "before_relaxation": {"source": "a measured one from the Crystallography Open Database", "space_group": "R-3c", "cell": {"a": 5.937, "c": 32.147}, "sites": [["Ag", "12c", 0, 0, 0.1555], ["Ag", "18e", 0.3046, 0, 0.25], ["I", "6b", 0, 0, 0], ["O", "36f", 0.033, 0.2779, 0.4659]]}}, "notes_on_the_results": {"notes": ["DFT reaches this structure both by itself and after a learned potential has taken the relaxation's first steps. No distortion of lower symmetry was looked for, except any that an order of spins or orbitals brings, so the crystal may be unstable against one.", "With a gap as narrow as this crystal's, r²SCAN can put the wrong valley lowest, as it does in Ge.", "Through its 6 O, Ag1 shares edges with 9 Ag and 3 I, and corners with 6 Ag (Ag–O–Ag 140 to 158°). Through its 6 O, Ag2 shares edges with 10 Ag and 2 I, and corners with 4 Ag (Ag–O–Ag 140 to 158°) and 2 I. Through its 6 O, I shares edges with 12 Ag, and corners with 6 Ag.", "The relaxed crystal is itself among the listed phases, one from the Materials Project, and the Materials Project or the COD lists a sample in its space group.", "No lower state came from starting with parallel or opposed spins.", "The band gap is indirect, from the zone-boundary point k = (0, 0.5, 1) to Γ. The least direct gap lies at Γ. Here k is in the reciprocal axes of the conventional cell.", "Spin–orbit coupling changes the gap by at most a third, and on average narrows the direct gaps by under a third of the least one, so the bands are taken not to be inverted by it. Its band edges weren't searched for again with spin–orbit coupling, so its gap with that may be too wide.", "In r²SCAN, a gap as narrow as this crystal's is often half the real one, or less."]}, "run_times": {"relaxation_and_ground_state": ["Our DFT code, r²SCAN single point, 5 runs (24 atoms): from 6 s (49 k-points, light settings) to 33 s (32 k-points, spin-polarised) on 4 vCPUs, summing to 86 s.", "Our DFT code, r²SCAN single point, 4 runs (24 atoms): from 7 s (196 k-points) to 25 s (200 k-points) on 16 vCPUs, summing to 60 s.", "Our DFT code, r²SCAN relaxation, 2 runs (24 atoms): 7 s (32 k-points, 5 steps) and 8 s (64 k-points, 6 steps) on 16 vCPUs (AMD EPYC).", "Our DFT code, r²SCAN single point with band energies, 3 runs (24 atoms, 81 k-points): from 7 s (bands at 29 k-points) to 10 s (bands at 49 k-points) on 16 vCPUs (AMD EPYC), summing to 24 s.", "Our DFT code, r²SCAN+SOC single point with band energies (24 atoms, 49 k-points, bands at 8 k-points): 15 s on 16 vCPUs (AMD EPYC).", "Together these used 36 vCPU-minutes."]}}